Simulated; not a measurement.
{"material": "amorphous Ge₂₈Sb₁₀Se₆₂", "family": "selector and phase-change alloys", "design": {"base": "Se", "second": "Sb", "second_percent": 10, "third": "Ge", "third_percent": 28, "fourth": null, "fourth_percent": 0}, "nominal_atomic_percent": {"Ge": 28.0, "Sb": 10.0, "Se": 62.0}, "method": "One cell of this glass, which learned potentials quenched from the melt and DFT then relaxed. One cell's values scatter about the glass's. The melts were cooled under a load, which was chosen to bring six trial glasses near their measured densities. So fast a quench leaves more disorder than a real glass has, and the composition may really crystallise or unmix. VASP then calculated the cells in r²SCAN+rVV10 at one k-point, without spin. A cell counts as relaxed if no force is over 0.15 eV/Å. A learned potential proposes how the ions follow a strain or a field, and directions in which it slides are pinned. That can leave one cell's modulus a fifth too high. The moduli are Voigt's averages, an upper bound. Neighbours are counted within 0.4 Å of the sum of their covalent radii but not across four-membered rings, and their means are over the atoms. The mean bond length averages each kind of bond's median. The formation energy is from the elements' crystals and molecules, whose runs had their own cutoff and k-meshes, with no correction. The electrons' responses are plain r²SCAN's. The spectrum is of independent electrons on a finer mesh, with the empty bands raised by HSE06's shift. Tauc's line is fitted where α is 100,000 to 400,000 per cm. The index is at 1550 nm, from that spectrum alone. The index leaves out the defects' absorption, below the Tauc gap or under 0.25 eV in r²SCAN. A nearly gapless cell's index can be a fifth from the others'.", "check_against_measurements": {"summary": "Against measurements on chalcogenide films and glasses, this method's mean error, and its root-mean-square error in a change, were: density 3% low and 4% (32 cases, and 1 with no value); Young's modulus 14% low and 20% (32 cases); index 7% high and 11% (18 cases); dielectric constant κ 4% high and 24% (8 cases, and 2 with no value); Tauc gap 22% low and 29% (27 cases). Over amorphous materials of all sorts, they were 1% high and 2% for 50 bond lengths, and 1% high and 13% for 53 coordination numbers. Between like materials the Tauc gap did no better than predicting no change. There were too few cases to judge dielectric constant κ. No formation energy or thermal conductivity was compared.", "properties": {"density": {"bar": "met", "least_change_taken_as_resolved": "10%"}, "Young's modulus": {"bar": "missed, with an error in a change of 20%, against a bar of 13% and 44% for predicting no change", "least_change_taken_as_resolved": "22%"}, "refractive index": {"bar": "missed, with an error in a change of 11%, against a bar of 3.5% and 22% for predicting no change", "least_change_taken_as_resolved": "13%"}, "mean bond length": {"bar": "missed, with an error in a change of 2.7% among films, against a bar of 2% and 22% for predicting no change", "least_change_taken_as_resolved": "4%"}, "mean coordination number": {"bar": "missed, with an error in a change of 13% (15% among films), against a bar of 10% and 69% for predicting no change", "least_change_taken_as_resolved": "17%"}}, "failed": {"Tauc gap, between like materials": "an error in a change of 29%, against a bar of 9% and 24% for predicting no change"}}, "atoms_in_the_cell": {"Ge": 28, "Sb": 10, "Se": 62}, "density_g_per_cm3": 4.415, "youngs_modulus_gpa": 14.524, "mean_coordination": 2.6, "mean_bond_length_angstrom": 2.442, "formation_energy_ev_per_atom": -0.191, "bulk_modulus_gpa": 11.934, "shear_modulus_gpa": 5.598, "failures": [], "structure_from_the_learned_potential": {"cubic_cell_side_angstrom": 14.3, "positions_angstrom": {"Ge": [[11.774, 4.807, 5.14], [11.309, 2.022, 12.301], [4.048, 4.818, 9.951], [13.525, 4.855, 2.545], [11.143, 9.375, 11.907], [5.026, 12.79, 4.67], [4.944, 4.336, 13.214], [4.732, 10.929, 7.783], [6.925, 11.589, 10.784], [1.166, 6.484, 9.959], [12.22, 10.322, 0.753], [0.141, 8.925, 12.306], [2.15, 9.443, 7.901], [1.151, 1.821, 2.414], [1.922, 11.073, 0.912], [11.679, 12.198, 3.774], [6.384, 2.929, 10.583], [4.833, 6.428, 2.333], [7.215, 0.809, 9.721], [7.513, 7.071, 1.316], [13.338, 4.741, 11.216], [7.053, 0.855, 1.911], [13.625, 2.317, 5.489], [7.464, 6.562, 4.959], [9.291, 0.177, 10.789], [1.526, 7.658, 1.944], [2.594, 0.918, 5.665], [13.906, 9.074, 4.581]], "Sb": [[4.044, 13.586, 1.319], [13.162, 11.354, 7.569], [8.215, 12.278, 4.035], [9.547, 12.042, 7.473], [9.471, 6.073, 7.575], [10.496, 0.636, 1.939], [5.985, 2.732, 6.528], [7.409, 8.154, 12.059], [0.809, 1.458, 11.918], [12.779, 12.685, 11.787]], "Se": [[10.585, 14.234, 4.48], [13.733, 11.712, 4.946], [12.839, 10.304, 10.441], [7.302, 4.056, 12.369], [7.74, 7.871, 6.925], [8.564, 4.516, 5.636], [2.209, 8.757, 14.281], [0.688, 13.525, 10.63], [2.668, 13.005, 4.737], [6.965, 10.621, 12.917], [6.424, 4.931, 1.387], [2.624, 11.703, 8.549], [5.546, 8.398, 1.195], [13.136, 6.388, 9.492], [10.074, 10.457, 3.586], [11.414, 4.393, 12.592], [14.149, 11.192, 13.583], [9.052, 7.332, 13.907], [4.016, 2.651, 10.997], [11.57, 13.551, 7.567], [11.56, 2.879, 6.517], [6.154, 0.573, 4.148], [3.652, 11.999, 13.679], [6.029, 12.611, 6.823], [2.337, 5.134, 8.385], [9.444, 8.518, 10.464], [12.46, 12.747, 1.652], [8.578, 2.534, 2.347], [1.697, 0.268, 0.744], [5.128, 6.329, 4.69], [1.976, 8.963, 3.834], [14.286, 4.654, 4.917], [0.372, 3.564, 0.979], [7.91, 1.246, 7.494], [11.266, 1.255, 10.055], [2.307, 8.553, 10.083], [5.583, 13.543, 10.48], [4.05, 9.066, 6.511], [13.516, 1.015, 3.52], [9.312, 12.08, 10.303], [6.177, 4.498, 8.685], [9.327, 0.907, 13.072], [13.955, 2.789, 10.016], [13.506, 7.095, 1.892], [8.449, 13.181, 1.488], [11.0, 9.943, 7.344], [10.501, 11.078, 13.42], [4.411, 6.338, 11.664], [8.797, 7.477, 3.247], [5.89, 11.073, 3.319], [0.622, 1.128, 7.018], [0.081, 8.682, 7.059], [6.204, 9.872, 9.337], [1.079, 5.545, 12.17], [2.722, 5.581, 1.842], [2.815, 2.588, 3.955], [13.045, 0.927, 13.503], [11.232, 4.376, 2.857], [12.321, 7.82, 13.19], [11.378, 6.949, 6.002], [5.535, 1.113, 0.153], [3.986, 1.417, 7.52]]}}, "structure_relaxed_by_dft": {"cubic_cell_side_angstrom": 14.525, "positions_angstrom": {"Ge": [[12.248, 4.708, 5.142], [11.576, 2.069, 12.093], [4.168, 5.02, 10.027], [13.798, 5.093, 2.492], [11.206, 9.66, 12.063], [5.459, 12.867, 5.013], [4.925, 4.578, 13.36], [4.904, 11.124, 8.069], [7.017, 11.867, 11.12], [1.209, 6.639, 9.92], [12.547, 10.724, 0.664], [0.025, 9.318, 12.359], [2.244, 9.685, 7.919], [1.012, 1.909, 2.629], [1.773, 11.204, 1.423], [11.938, 12.499, 3.621], [6.366, 2.96, 10.816], [4.925, 6.648, 2.375], [7.252, 0.848, 10.004], [7.644, 7.374, 1.468], [13.623, 4.699, 10.92], [7.233, 0.844, 2.058], [14.423, 2.434, 5.988], [7.543, 6.562, 5.092], [9.363, 0.17, 10.986], [1.549, 7.831, 1.792], [2.564, 0.521, 5.91], [14.083, 9.279, 4.565]], "Sb": [[3.891, 14.263, 2.053], [13.002, 11.678, 7.445], [8.687, 12.141, 4.621], [9.27, 11.089, 7.318], [9.692, 5.76, 7.533], [10.593, 0.759, 1.979], [5.876, 2.589, 6.683], [7.538, 8.489, 12.543], [0.809, 1.325, 11.698], [12.836, 12.889, 11.917]], "Se": [[10.856, 14.448, 4.483], [13.937, 11.905, 4.839], [12.835, 10.587, 10.506], [7.283, 4.022, 12.646], [7.941, 7.695, 7.147], [8.514, 4.422, 5.611], [2.188, 9.134, 14.47], [0.428, 13.605, 10.516], [3.08, 12.858, 5.015], [6.962, 10.955, 13.297], [6.545, 5.217, 1.333], [2.755, 11.889, 8.717], [5.637, 8.679, 1.356], [13.47, 6.396, 9.247], [10.457, 10.65, 3.409], [11.628, 4.444, 12.192], [14.411, 11.593, 13.608], [9.27, 7.845, 14.392], [3.983, 2.921, 11.231], [10.876, 13.194, 7.517], [11.973, 2.953, 6.651], [6.451, 0.465, 4.412], [3.981, 12.005, 0.789], [6.259, 12.875, 7.271], [2.546, 5.37, 8.384], [9.403, 8.834, 10.75], [12.7, 13.115, 1.498], [8.687, 2.605, 2.494], [1.634, 0.314, 0.972], [5.202, 6.446, 4.738], [1.956, 9.251, 3.661], [0.063, 5.214, 4.715], [0.525, 3.684, 1.076], [7.889, 1.308, 7.761], [11.323, 1.045, 9.952], [2.178, 8.782, 10.136], [5.638, 13.806, 10.816], [4.252, 9.308, 6.683], [13.672, 1.317, 3.826], [9.283, 12.381, 10.529], [6.246, 4.446, 8.838], [9.677, 1.129, 13.17], [14.169, 2.69, 9.785], [13.802, 7.241, 1.495], [8.623, 13.595, 1.387], [11.446, 9.671, 7.067], [10.687, 11.347, 13.636], [4.52, 6.562, 11.717], [8.88, 7.637, 3.461], [6.348, 10.986, 3.933], [0.565, 0.182, 7.071], [0.205, 8.965, 7.008], [6.181, 10.081, 9.776], [1.046, 5.547, 12.051], [2.806, 5.788, 1.878], [2.809, 2.285, 4.24], [13.351, 1.158, 13.402], [11.548, 4.469, 2.839], [12.476, 8.031, 13.124], [11.456, 6.77, 5.936], [5.484, 1.242, 0.553], [3.877, 1.325, 7.75]]}}, "run_times": ["melt and quench on a learned NEP in LAMMPS, and an anneal on PET-MAD-S 1.6, 6 runs (100 atoms): 670 to 726 s each on 4 vCPUs (Intel Xeon).", "r²SCAN+rVV10 relaxation in VASP, 6 runs (100 atoms): 1,303 to 2,041 s each on 16 vCPUs (AMD EPYC).", "r²SCAN response to a field in VASP, 4 runs (100 atoms): 1,298 to 1,922 s each on 16 vCPUs (AMD EPYC, Intel Xeon).", "r²SCAN+rVV10 force constants in VASP, 4 runs (100 atoms): 630 to 994 s each on 16 vCPUs (AMD EPYC, Intel Xeon).", "r²SCAN+rVV10 elastic constants in VASP, 6 runs (100 atoms): 740 to 1,706 s each on 16 vCPUs (AMD EPYC, Intel Xeon).", "HSE06 levels in VASP, 4 runs (100 atoms): 155 to 251 s each on 16 vCPUs (AMD EPYC, Intel Xeon).", "r²SCAN optical spectrum in VASP, 4 runs (100 atoms): 351 to 763 s each on 16 vCPUs (AMD EPYC, Intel Xeon)."]}